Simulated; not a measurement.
{"formula": "Rb4CaBr6", "space_group": "R-3c", "property": "phonon spectrum", "method": {"name": "harmonic phonons by finite displacements in r²SCAN+rVV10", "program": "The DFT code for the forces and phonopy 4.13 for the interpolation, with our own scripts for the force constants and sums", "known_error": "In our tests of r²SCAN on insulators without moments, the highest optical frequency at Γ, without any longitudinal shift, was typically 1.3% from the measured one (91 crystals) and the entropy at 298 K 1.2% (62), with nine in ten within about 6 and 4%, but one soft polar mode was 30% too low."}, "notes": ["The force constants are from frozen waves at 4 distinct wavevectors, on a superlattice that is at least 18 Å across.", "The LO–TO splitting is from Born charges and ε∞ found by perturbation theory with r²SCAN.", "The optical frequencies at Γ are without the shift of the longitudinal modes.", "The sums over the modes are given whether or not the crystal survives to each temperature, and leave out anharmonicity and thermal expansion.", "An instability between the calculated wavevectors could be missed, as could a weak one to a uniform strain.", "The Debye temperature is that of a Debye spectrum with the same mean frequency, and can lie far from the usual one, which rests on the sound waves.", "The dispersion's lines are in the reciprocal axes of the conventional cell, and run from Γ up to the wave that doubles the primitive cell. A point with * is interpolated, which is least sure for the lowest branches, and can make a real mode imaginary. At ζ = 0 the longitudinal modes have their shift for that direction.", "Wavevectors q are in the reciprocal axes of the conventional cell.", "The remaining notes are on the crystal's structure and ground state.", "The gap of a halide in r²SCAN+rVV10 is typically 25 to 35% too narrow, by our tests."], "values": {"has_imaginary_modes": false, "highest_frequency_cm-1": 224, "optical_frequencies_at_gamma_cm-1": [24, 24, 47, 48, 49, 49, 50, 52, 53, 53, 55, 56, 56, 58, 58, 62, 63, 63, 64, 64, 66, 67, 70, 70, 72, 75, 75, 76, 79, 79, 81, 84, 84, 85, 85, 86, 86, 86, 88, 88, 92, 94, 94, 98, 99, 99, 100, 100, 107, 107, 107, 116, 116, 116, 121, 129, 132, 199, 199, 205, 206, 206, 209], "highest_longitudinal_frequency_at_gamma_cm-1": 224, "frequencies_at_zone_boundary_cm-1": {"q = (1/2, 0, 1/2)": [25, 25, 26, 26, 42, 42, 44, 44, 47, 47, 48, 48, 53, 53, 56, 56, 57, 57, 62, 62, 66, 66, 68, 68, 69, 69, 72, 72, 74, 74, 75, 75, 78, 78, 80, 80, 84, 84, 87, 87, 91, 91, 94, 94, 97, 97, 98, 98, 100, 100, 102, 102, 111, 111, 112, 112, 123, 123, 131, 131, 203, 203, 205, 205, 217, 217], "q = (0, 1/2, 1)": [25, 30, 31, 38, 38, 39, 40, 42, 43, 47, 52, 53, 54, 56, 57, 58, 58, 60, 62, 63, 64, 64, 65, 67, 67, 68, 68, 70, 72, 74, 74, 76, 80, 81, 82, 83, 84, 85, 86, 87, 89, 90, 92, 93, 93, 94, 95, 99, 100, 100, 102, 104, 105, 108, 109, 116, 116, 127, 131, 131, 200, 203, 205, 211, 219, 220], "q = (0, 0, 3/2)": [34, 34, 34, 34, 39, 39, 43, 43, 43, 43, 45, 45, 57, 57, 57, 57, 60, 60, 64, 64, 64, 64, 68, 68, 69, 69, 69, 69, 71, 71, 79, 79, 79, 79, 82, 82, 86, 86, 86, 86, 90, 90, 92, 92, 92, 92, 98, 98, 98, 98, 101, 101, 109, 109, 109, 109, 120, 120, 131, 131, 210, 210, 210, 210, 215, 215]}, "dispersion_cm-1": {"(ζ, 0, 0)": {"ζ = 0": [0, 0, 0, 24, 24, 47, 48, 49, 50, 50, 52, 53, 53, 55, 56, 56, 58, 58, 62, 63, 63, 64, 66, 66, 67, 70, 70, 72, 75, 75, 76, 79, 81, 81, 84, 84, 85, 86, 86, 86, 88, 88, 92, 94, 94, 95, 98, 99, 99, 100, 107, 107, 107, 112, 116, 116, 116, 121, 129, 132, 199, 203, 205, 206, 209, 222], "ζ = 3/4*": [28, 30, 32, 35, 38, 40, 42, 42, 43, 49, 49, 50, 55, 56, 56, 58, 59, 60, 61, 61, 63, 65, 66, 66, 68, 69, 70, 71, 72, 74, 75, 77, 77, 80, 81, 84, 85, 86, 87, 87, 89, 91, 92, 92, 93, 94, 97, 98, 99, 100, 102, 103, 105, 107, 113, 113, 116, 126, 131, 131, 202, 206, 208, 211, 216, 218], "ζ = 3/2": [25, 30, 31, 38, 38, 39, 40, 42, 43, 47, 52, 53, 54, 56, 57, 58, 58, 60, 62, 63, 64, 64, 65, 67, 67, 68, 68, 70, 72, 74, 74, 76, 80, 81, 82, 83, 84, 85, 86, 87, 89, 90, 92, 93, 93, 94, 95, 99, 100, 100, 102, 104, 105, 108, 109, 116, 116, 127, 131, 131, 200, 203, 205, 211, 219, 220]}, "(ζ, ζ, 0)": {"ζ = 0": [0, 0, 0, 24, 24, 47, 48, 49, 50, 50, 52, 53, 53, 55, 56, 56, 58, 58, 62, 63, 63, 64, 66, 66, 67, 70, 70, 72, 75, 75, 76, 79, 81, 81, 84, 84, 85, 86, 86, 86, 88, 88, 92, 94, 94, 95, 98, 99, 99, 100, 107, 107, 107, 112, 116, 116, 116, 121, 129, 132, 199, 203, 205, 206, 209, 222], "ζ = 1/3*": [23, 25, 28, 36, 37, 38, 42, 45, 46, 48, 50, 52, 54, 55, 56, 57, 59, 59, 62, 62, 63, 64, 65, 67, 68, 69, 70, 70, 74, 75, 75, 76, 79, 80, 83, 84, 85, 85, 85, 87, 90, 91, 92, 92, 93, 94, 96, 99, 100, 100, 103, 105, 106, 110, 110, 116, 116, 125, 130, 131, 202, 203, 204, 209, 217, 219], "ζ = 1/2": [25, 30, 31, 38, 38, 39, 40, 42, 43, 47, 52, 53, 54, 56, 57, 58, 58, 60, 62, 63, 64, 64, 65, 67, 67, 68, 68, 70, 72, 74, 74, 76, 80, 81, 82, 83, 84, 85, 86, 87, 89, 90, 92, 93, 93, 94, 95, 99, 100, 100, 102, 104, 105, 108, 109, 116, 116, 127, 131, 131, 200, 203, 205, 211, 219, 220]}, "(0, 0, ζ)": {"ζ = 0": [0, 0, 0, 24, 24, 48, 48, 49, 49, 50, 52, 53, 53, 55, 56, 56, 58, 58, 62, 63, 63, 64, 64, 66, 67, 70, 70, 75, 75, 75, 76, 79, 79, 83, 84, 84, 85, 85, 86, 86, 86, 88, 88, 92, 94, 94, 98, 99, 99, 100, 100, 107, 107, 107, 116, 116, 121, 129, 132, 134, 199, 199, 206, 206, 209, 224], "ζ = 3/4*": [25, 25, 33, 33, 40, 42, 42, 42, 44, 45, 50, 50, 54, 56, 56, 57, 57, 61, 63, 63, 64, 65, 66, 66, 68, 68, 71, 74, 74, 74, 76, 76, 76, 79, 80, 80, 84, 84, 88, 90, 90, 92, 92, 93, 94, 94, 96, 96, 100, 100, 103, 105, 105, 105, 114, 114, 116, 128, 131, 132, 202, 202, 210, 211, 211, 221], "ζ = 3/2": [34, 34, 34, 34, 39, 39, 43, 43, 43, 43, 45, 45, 57, 57, 57, 57, 60, 60, 64, 64, 64, 64, 68, 68, 69, 69, 69, 69, 71, 71, 79, 79, 79, 79, 82, 82, 86, 86, 86, 86, 90, 90, 92, 92, 92, 92, 98, 98, 98, 98, 101, 101, 109, 109, 109, 109, 120, 120, 131, 131, 210, 210, 210, 210, 215, 215]}}, "density_of_states": {"bin_width_cm-1": 20, "percent_of_modes": [1, 7, 18, 24, 24, 11, 5, 0, 0, 0, 9, 0]}, "mean_frequency_cm-1": 88, "mean_frequency_by_element_cm-1": {"Rb": 70, "Ca": 185, "Br": 84}, "debye_temperature_of_the_mean_frequency_K": 168, "widest_gap_cm-1": 65, "branch_groups": [{"branches": 60, "range_cm-1": [0, 134], "kinetic_energy_percent": {"Br": 58, "Rb": 40}}, {"branches": 6, "range_cm-1": [199, 224], "kinetic_energy_percent": {"Ca": 83, "Br": 15}}], "zero_point_energy_meV_per_atom": 16.3, "vibrational_free_energy_meV_per_atom": {"50 K": 14, "100 K": 5, "200 K": -29, "298 K": -75, "600 K": -260, "1000 K": -566}, "vibrational_entropy_J_per_K_mol_atoms": {"50 K": 11.0, "100 K": 24.1, "200 K": 40.0, "298 K": 49.7, "600 K": 66.9, "1000 K": 79.6}, "isochoric_heat_capacity_J_per_K_mol_atoms": {"50 K": 15.6, "100 K": 21.5, "200 K": 23.9, "298 K": 24.5, "600 K": 24.8, "1000 K": 24.9}, "isochoric_specific_heat_at_298_K_J_per_g_K": 0.313, "mean_on_site_force_constant_N_per_m": {"Rb": 28, "Ca": 88, "Br": 38}, "rms_displacement_along_one_axis_at_298_K_Å": {"Rb": 0.172, "Ca": 0.131, "Br": 0.159}, "rms_displacement_along_one_axis_at_0_K_Å": {"Rb": 0.058, "Ca": 0.054, "Br": 0.055}, "rms_displacement_by_axis_at_298_K_Å": {"Rb": {"c": 0.162, "perpendicular to c": 0.177}, "Ca": {"c": 0.125, "perpendicular to c": 0.133}, "Br": {"c": 0.154, "perpendicular to c": 0.161}}}, "structure": {"cell": {"a": 13.056, "c": 16.322}, "sites": [["Rb", "6a", 0, 0, 0.25], ["Rb", "18e", 0.3762, 0, 0.25], ["Ca", "6b", 0, 0, 0], ["Br", "36f", 0.0306, 0.1936, 0.3975]], "relaxed_in": "r²SCAN+rVV10", "starting_structure": "a calculated one from the Materials Cloud three-dimensional crystals database, as copied in the data set Massive Atomic Diversity"}, "ground_state": {"method": "r²SCAN+rVV10", "program": "dft", "energy_above_hull_meV_per_atom": 0, "magnetic_order": "none"}, "notes_on_the_results": {"notes": ["The zone's boundary is listed only where a wave doubles the cell. The softest mode there has 52% of its kinetic energy on Br and 45% on Rb, and moves the atoms mostly perpendicular to c. Rb moves furthest."]}, "run_times": {"this_property": ["r²SCAN+rVV10 single point (22 atoms, 16 k-points): 21 s on 4 vCPUs (AMD EPYC).", "r²SCAN+rVV10 single point, 56 runs: from 10 s (22 atoms, 16 k-points) to 25 s (44 atoms, 8 k-points) on 16 vCPUs (AMD EPYC), summing to 17 min.", "r²SCAN DFPT permittivity and Born charges with their ground state (22 atoms, 3×3×3 k-mesh, further k-points of its own for the field's response): 18 s on 16 vCPUs (AMD EPYC).", "phonopy, phonon spectrum and thermal properties from given force constants (22 atoms): 3 s on 4 vCPUs (AMD EPYC).", "phonopy, phonon density of states from given force constants (22 atoms): 1 s on 4 vCPUs (AMD EPYC).", "phonopy, phonon dispersion from given force constants (22 atoms): 2 s on 4 vCPUs (AMD EPYC).", "Together these used 4.7 vCPU-hours."]}}